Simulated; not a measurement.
{"step": "TiCl2* + H* → TiCl* + HCl*", "face": "Ti₅Si₃(0001)", "about": "Part of a network of reactions for the thermal atomic layer deposition of Ti5Si3 on itself. The slab was cut from the crystal at rev-vdW-DF2's lattice (a = 7.444, c = 5.105 Å), and is 7.7 Å thick, with its lowest 53% of atoms held and Si and Ti outermost. In rev-vdW-DF2 it had the lowest surface energy of 13 endings of 3 low-index faces that aren't polar, each in its smallest cell, at chemical potentials midway between those of the film's equilibria with its two neighbouring solids. It's a magnet in rev-vdW-DF2, with up to 0.3 μB on an atom, and the learned potentials that proposed its structures take no spin. In rev-vdW-DF2's tests of this slab with Cl, CO and an adatom, a finer k-mesh than the energies' moved an energy of adsorption by up to 0.005 eV (0.2%), and more held layers by 0.08 eV (3.8%), where the percentages are of those energies' mean size. The moments lie in the slab's held underside, and the calculated crystal has none. They vary by a few μB a cell with the method and the k-mesh, at little cost in energy. r²SCAN+rVV10 would make the clean slab a stronger magnet, and 10 meV an atom lower than without spin, but that state isn't used.", "method": "Plane-wave PAW DFT in our DFT code. rev-vdW-DF2 made the structures and vibrations, from starts that learned potentials proposed, and r²SCAN+rVV10, optB88-vdW and RPBE are single points on those structures. optB88-vdW is close kin to rev-vdW-DF2, so their agreement shows little, and RPBE has no dispersion, so it binds large fragments too weakly. A star marks what is adsorbed. Each fragment is alone in its cell on a clean face, where a film that grows is crowded and rough. Energies are electronic, with no zero-point energy unless they say so. The slab is Ti54Si36, with its lowest 48 atoms held, in a cell of 1.44 nm² by 30 Å, with a dipole correction. Its k-mesh is 2×2 shifted for structures and 3×3 shifted for energies, which are extrapolated from a Gaussian smearing of 0.2 eV. Each energy had a search for lower electronic states. rev-vdW-DF2's also tested for a magnet, and the other methods have spin only where it found one. Wavenumbers are with the slab held still, so by the reduced mass the stretch of a bond to one of its atoms is too low, by up to about half where that atom is much the lighter. Reactants and products are each at their lowest found, and apart, from runs that aren't among those timed here. Atoms count as bonded within 1.22 times the sum of their covalent radii plus 0.1 Å, and hollows of different stacking aren't told apart.", "search": "The learned potential PET-MAD began 36 scans and 80 guesses with the bonds half made, and refined the lowest. DFT tried 1 of the lowest paths, and a lower one may exist. Moves between sites and conformers are taken to be faster than the step. One calculator jumped between all these structures, which is the likely cause of any warning on its trajectory's energy.", "known_errors": ["Against 15 barriers of small molecules on Ru, Rh, Ir and NiAl, derived from measurements (three are those of functionals that match molecular beams, one of them RPBE), the mean absolute error was 0.41 eV (46% of the mean size) in rev-vdW-DF2, 0.50 (55%) in r²SCAN+rVV10, 0.35 (39%) in optB88-vdW and 0.16 (18%) in RPBE. On average rev-vdW-DF2 put the 7 from the gas 0.56 eV (77%) too low, the 5 splittings on the surface 0.29 eV (31%) too low and the 3 recombinations 0.28 eV (22%) too high. In rev-vdW-DF2, 29 differences between them of over 0.2 eV (0.87 on average) were 58% off, and 86% had the right sign. So rev-vdW-DF2 missed our pass mark (0.2 eV and 25%, with differences under 50% off and 85% right in sign). RPBE met it. Trends between faces are barely tested. No measured case had a halogen, a precursor or a large ligand, or was on Mo or a silicide.", "In all 26 whole reactions that were checked against tabulated enthalpies (of metal halides, carbonyls and RuO₄), all four methods put the way from the gaseous precursor to the film too far uphill, by a mean 1.6 to 1.9 eV a molecule (47% to 57% of the mean size). Their spread doesn't show this error, and how it's shared among the steps is unknown.", "A random 162 steps were searched again on PET-MAD alone, about three times as hard and from another seed. In rev-vdW-DF2 its top was over 0.1 eV lower (about 14% of a typical barrier) in 24, and that much higher in 11. Only 10 of the lower ones were converged saddles that lead to the products, and those were at most 0.5 eV lower.", "As a test of the program alone, VASP made r²SCAN+rVV10 single points on the same structures for 1099 steps of smaller fragments without spin. Its barriers differed from our DFT code's by a mean 0.004 eV (0.6% of their mean size), and by at most 0.03."], "outcome": "On the lowest proposed path DFT couldn't converge this step's saddle, so the barrier is only an estimate, which may be too high or too low. The top is no stationary point: DFT relaxed it with its reacting coordinates held where PET-MAD's path was highest, and with springs on any other bond within the adsorbate that was about to part. ", "reaction_energy_eV": {"rev-vdW-DF2": 3.18, "r²SCAN+rVV10": 3.38, "optB88-vdW": 3.21, "RPBE": 2.97, "range": "0.41 eV, 13% of their mean size (0.20 eV without RPBE)", "signs": "agree"}, "in_rev-vdW-DF2": {"apart": {"TiCl2*": "Ti to 3 Si and 4 Ti; Cl to 1 Ti (×2)", "H*": "H to 3 Ti", "TiCl*": "Ti to 3 Si and 4 Ti; Cl to 1 Ti", "HCl*": "Cl to 1 Ti"}, "at_the_top": {"bonds_to_the_slab_Å": {"Ti1–Ti(s)": [2.54, 2.94, 3.24, 3.25], "Ti1–Si(s)": [2.6, 2.61, 2.65], "Cl3–Ti(s)": [2.51]}, "own_bonds_Å": {"Ti1–Cl3": 2.41, "Cl2–H4": 1.28}, "bader_charge_e": 0.38, "bader_charges_e": {"Ti1": 1.07, "Cl2": -0.27, "Cl3": -0.69, "H4": 0.27}, "work_function_eV": {"clean": 4.54, "with_it": 4.2}, "d_band_centre_of_the_bonded_atoms_when_clean_eV": 1.02, "moment_of_the_cell_μB": {"clean": 2.07, "with_it": 5.11}, "largest_move_of_a_slab_atom_Å": 0.24, "wavenumbers_cm-1": "239i 237i 4 5 10 81 114 156 161 216 307 2939"}}, "doubts": ["Some of these results are doubtful; see the notes after them."], "notes_on_the_results": {"doubts": ["TiCl2* has no spin in r²SCAN+rVV10, which would make the slab a stronger magnet. Its energy includes rev-vdW-DF2's change with spin less the clean slab's, of -0.05 eV.", "TiCl2* had the program's warning on its electronic state: unconfirmed state.", "H* has no spin in r²SCAN+rVV10, which would make the slab a stronger magnet. Its energy includes rev-vdW-DF2's change with spin less the clean slab's, of -0.03 eV.", "H* had the program's warning on its electronic state: changed order, unconfirmed state.", "TiCl* has no spin in r²SCAN+rVV10, which would make the slab a stronger magnet. Its energy includes rev-vdW-DF2's change with spin less the clean slab's, of -0.07 eV.", "HCl* has no spin in r²SCAN+rVV10, which would make the slab a stronger magnet. Its energy includes rev-vdW-DF2's change with spin less the clean slab's, of -0.01 eV.", "HCl* had the program's warning on its electronic state: unconfirmed state.", "The top has no spin in r²SCAN+rVV10, which would make the slab a stronger magnet. Its energy includes rev-vdW-DF2's change with spin less the clean slab's, of -0.07 eV."]}, "run_times": ["a search for a fragment's poses with the learned potential PET-MAD (93 atoms): 455 s on 16 vCPUs (AMD EPYC).", "a search for a step's saddles with the learned potential PET-MAD (94 atoms): 1,628 s on 16 vCPUs (AMD EPYC).", "rev-vdW-DF2 search for a saddle and its ends in our DFT code, with the learned potential PET-MAD choosing the steps (94 atoms): 15,587 s on 16 vCPUs (AMD EPYC).", "rev-vdW-DF2 relaxation of a slab in our DFT code (90 atoms): 360 s on 16 vCPUs (AMD EPYC).", "rev-vdW-DF2 single point on a slab in our DFT code, with a search for lower electronic states, 5 runs (90 to 94 atoms): 56 to 4,021 s each on 16 vCPUs (AMD EPYC, Intel Xeon).", "r²SCAN+rVV10 single point on a slab in our DFT code, with a search for lower electronic states, 2 runs (90 to 94 atoms): 151 to 647 s each on 16 vCPUs (AMD EPYC, Intel Xeon).", "optB88-vdW single point on a slab in our DFT code, with a search for lower electronic states, 2 runs (90 to 94 atoms): 562 to 2,621 s each on 16 vCPUs (AMD EPYC, Intel Xeon).", "RPBE single point on a slab in our DFT code, with a search for lower electronic states, 2 runs (90 to 94 atoms): 354 to 1,691 s each on 16 vCPUs (AMD EPYC).", "rev-vdW-DF2 force constants of an adsorbate by finite differences in our DFT code (94 atoms): 1,205 s on 16 vCPUs (AMD EPYC)."]}